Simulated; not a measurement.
{"formula": "Ag2GeS3", "space_group": "Cc", "property": "second-order optical susceptibility", "method": {"name": "r²SCAN perturbation theory to third order, for the electrons at low frequency with the ions held", "program": "The DFT code, with our own scripts for the figures over directions", "known_error": "In our tests on CdTe, ZnGeP₂, GaAs and ZnO, whose gaps in r²SCAN are under 1.5 eV, the largest entries were 1.2, 1.2, 1.35 and 3.2 times those measured with infrared light (ZnO's by Zu et al., arXiv:2304.14532), and a smaller entry was far rougher."}, "notes": ["The response has local fields but no excitons, and keeps r²SCAN's own gap, which is about 0.9 eV on its k-mesh, though a mesh can miss the band edges.", "d is half of χ⁽²⁾, in Voigt's notation with x along a, y along b and z normal to both. Symmetry, and Kleinman's at low frequency, gives the entries that aren't listed, and all change sign in the inverted crystal.", "A powder's d is Kurtz and Perry's root mean square over orientations, which ignores phase matching. The largest d is a size, without its sign.", "The remaining notes are on the crystal's structure and ground state.", "r²SCAN puts Cu's and Ag's filled d levels too high, so such a compound's gap is typically 0.6 to 1.1 eV too narrow, and can close."], "caution": "The crystal's structure or ground state is in some doubt; see the notes after the results.", "structure": {"cell": {"a": 6.739, "b": 12.371, "c": 6.639, "beta": 105.44}, "sites": [["Ag", "4a", 0, 0.0971, 0], ["Ag", "4a", 0.0213, 0.2593, 0.5112], ["Ge", "4a", 0.4751, 0.0804, 0.4801], ["S", "4a", 0.1058, 0.4334, 0.3427], ["S", "4a", 0.1252, 0.2753, 0.9027], ["S", "4a", 0.1406, 0.0812, 0.3997]], "relaxed_in": "r²SCAN", "starting_structure": "a calculated one from the Open Quantum Materials Database"}, "values": {"powder_d_pm_per_V": 50.8, "largest_d_with_pump_and_harmonic_polarised_alike_pm_per_V": 89.4, "light_polarised_for_that_d": "at θ = 62° from z and φ = 119° from x", "d_pm_per_V": {"d32": -50.2, "d12": 50.2, "d31": -16.9, "d13": 13.6, "d33": -13.2, "d11": -10.2}, "refractive_indices_for_light_polarised": {"at θ = 81° from z and φ = 0° from x": 2.635, "along b": 2.757, "at θ = 9° from z and φ = 180° from x": 2.774}, "miller_ratio_pm_per_V": 0.192}, "ground_state": {"method": "r²SCAN", "program": "dft", "energy_above_hull_meV_per_atom": 7, "magnetic_order": "none"}, "notes_on_the_results": {"notes": ["Miller's ratio is the powder's d over the cube of the mean linear susceptibility. The run bounds its own numerical error at 0.04 pm/V in an entry of d.", "The remaining notes are on the crystal's structure and ground state.", "Started from a learned potential's guess instead, DFT relaxes the crystal into another form, with space group Cc and 21.77 Å³ per atom, which is 7 meV per atom lower.", "The crystal lies 7 meV per atom above another structure of this formula, one from our own calculations in space group Cc too but with its atoms arranged differently."]}, "run_times": {"this_property": ["r²SCAN DFPT Raman tensors and χ⁽²⁾ with their ground state (12 atoms, 4×4×4 k-mesh, 9×9×9 k-mesh for the density and further k-points of its own for the field's response): 34 min on 16 vCPUs (Intel Xeon)."]}}